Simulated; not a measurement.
{"formula": "TmVO4", "space_group": "I4_1/amd", "property": "Bader charges", "method": {"name": "r²SCAN, with Bader's analysis of the density", "program": "our DFT code", "known_error": "In our tests on ten compounds of lanthanides with 4f in the core, our DFT code's charge on the lanthanide was 0.03 to 0.08 e higher than VASP's, and no other element's differed by more."}, "notes": ["A Bader charge is not an oxidation state: in a salt it's usually smaller, and in an alloy it also counts how the atoms share the space.", "Our own script averages the atoms' charges, and gives any maximum of the density on a bond between two like atoms of a non-metal or metalloid to those atoms.", "The remaining notes are on the crystal's structure and ground state.", "Tm is calculated as trivalent, with its 4f electrons held in the core, so their moment and levels are left out. Its PAW file is pslibrary's, regenerated with an added f projector that was set by agreement with VASP.", "Tm's empty 4f level may really lie below the conduction band, and narrow the gap.", "The gap in r²SCAN is usually too narrow, unless a real 4f level lies inside it."], "values": {"mean_charges_e": {"Tm": 2.28, "V": 2.27, "O": -1.14}, "mean_basin_volumes_Å3": {"Tm": 11.8, "V": 7.4, "O": 14.4}}, "structure": {"origin_choice": 2, "cell": {"a": 7.026, "c": 6.214}, "sites": [["Tm", "4a", 0, 0.75, 0.125], ["V", "4b", 0, 0.25, 0.375], ["O", "16h", 0, 0.0639, 0.199]], "relaxed_in": "r²SCAN", "starting_structure": "a calculated one from the Materials Project"}, "ground_state": {"method": "r²SCAN", "program": "our DFT code", "energy_above_hull_meV_per_atom": 0, "magnetic_order_without_4f_moments": "none"}, "run_times": {"this_property": ["Our DFT code, r²SCAN single point with Bader charges (12 atoms, 256 k-points): 10 s on 4 vCPUs (AMD EPYC)."]}}